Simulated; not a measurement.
{"formula": "CaY2In3", "space_group": "P4/mmm", "property": "orbital make-up of the electronic states", "method": {"name": "r²SCAN, with Löwdin's projections of the states", "program": "our DFT code", "known_error": "In our tests on 61 crystals, our DFT code and VASP agreed within 0.05 eV on a centre and 1 point on a share nine times in ten, but another choice of orbitals often changes a share by 10 to 60% of itself, and typically moves a centre by 0.1 eV, or by 0.3 for an early metal's d and 0.7 for a metal's p."}, "notes": ["Our DFT code projects the states on free atoms' orbitals, made orthogonal by Löwdin's method, and our own script averages over energy, so counts and shares are approximate.", "A shell's centre is the mean energy of the middle 80% of its filled states, over all its element's atoms, and its marks are the means around their 10% and 90% points. Its count includes its share of the bonds, so a formally empty shell has one too.", "Energies are from the Fermi level, and states are counted down to −17 eV. A shell may have gaps between its marks, so its centre is a mean and needn't be a level. Weight in a distant band can pull a mark far out, and the centre too.", "Densities of states are of both spins, and are converged to about 5%, except beside narrow peaks and in dips. Those at the Fermi level are averaged over about 0.1 eV, so beside a steep edge they take in its tail.", "The rest of the states lies in shells that aren't named, such as most elements' outer s, or in no orbital, as between the atoms. Most metals' empty p shells aren't projected on, so their neighbours' counts and shares take in part of that weight.", "The empty d shell of Ca is projected on for the shares, and not for the counts.", "The d shells of Ca and Y are wide enough to take in part of the neighbours' states, so their weight in the filled states and at the Fermi level can be too high.", "These states are calculated without spin–orbit coupling, which would split In 5p."], "values": {"filled_shells": {"Y 4d": {"electrons_per_atom": 2.1, "centre_eV": -2.02, "lower_mark_eV": -5.6, "upper_mark_eV": -0.2}, "In 5s": {"electrons_per_atom": 1.3, "centre_eV": -5.71, "lower_mark_eV": -7.2, "upper_mark_eV": -2.9}, "In 5p": {"electrons_per_atom": 2.4, "centre_eV": -2.02, "lower_mark_eV": -5.0, "upper_mark_eV": -0.6}}, "states_at_the_fermi_level_per_eV_per_atom": 0.57, "mean_states_per_eV_per_atom_in_ranges_from_the_fermi_level": {"−1.5 to 0 eV": 0.54, "−0.3 to 0 eV": 0.54, "0 to 0.3 eV": 0.55, "0 to 1.5 eV": 0.81}, "shares_at_the_fermi_level_percent": {"Y 4d": 60, "In 5p": 23, "Ca 3d": 10, "In 5s": 3, "the rest": 4}, "states_at_the_fermi_level_per_eV_per_atom_of_its_element": {"Ca 3d": 0.33, "Y 4d": 1.03, "In 5s": 0.038, "In 5p": 0.27}}, "structure": {"cell": {"a": 3.725, "c": 11.661}, "sites": [["Ca", "1a", 0, 0, 0], ["Y", "2g", 0, 0, 0.3337], ["In", "1d", 0.5, 0.5, 0.5], ["In", "2h", 0.5, 0.5, 0.1697]], "relaxed_in": "r²SCAN", "starting_structure": "a calculated one from the Alexandria database"}, "ground_state": {"method": "r²SCAN", "program": "our DFT code", "energy_above_hull_meV_per_atom": 16, "magnetic_order": "none"}, "notes_on_the_results": {"notes": ["Within 1.5 eV of the Fermi level the density of states, per eV and atom and averaged over about 0.1 eV, is highest (1.27) at +1.20 eV. Within 1.5 eV of the Fermi level it is lowest (0.49) at −0.50 eV."]}, "run_times": {"this_property": ["Our DFT code, r²SCAN single point with density of states, 2 runs (6 atoms, 300 k-points, 1,944-point k-mesh for the density of states): 33 to 43 s each on 4 vCPUs (AMD EPYC).", "Of these, the runs added for the analysis of the shells (methods run: r²SCAN) used 2.2 vCPU-minutes.", "Of these, the runs added for the analysis of the Fermi level (methods run: r²SCAN) used 2.9 vCPU-minutes.", "A calculation may also rest on runs that weren't added for it."]}}